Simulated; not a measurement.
{"formula": "CaPdSn4", "space_group": "Cmmm", "property": "Mössbauer parameters", "of": {"nucleus": "119Sn"}, "method": {"name": "r²SCAN", "program": "dft", "known_error": "In our tests its isomer shifts missed 27 measured ones by 0.12 mm/s on average, and its splittings were typically a quarter off, and too large for tin(II)."}, "notes": ["The parameters are for atoms at rest. Velocities are for the γ ray of 23.87 keV. The splitting has the sign of eQVzz, for the excited level's tabulated quadrupole moment Q of −132 mb (Stone, IAEA, INDC(NDS)-0833, 2021). A site's number counts its element's sites in the structure's order.", "The isomer shift is against CaSnO₃ or SnO₂, from the density at the nucleus by a straight line that is fitted to the measured shifts of 27 sites. How well it ranks similar crystals hasn't been tested.", "Spin–orbit coupling is left out, which can move the gradients at and beside Sn. In our tests it moved some heavy elements' by next to nothing, and Bi's in Bi₂Se₃ by over half.", "Where the asymmetry is near 1, the signs and Vzz's axis say little.", "The remaining notes are on the crystal's structure and ground state.", "r²SCAN puts grey tin, the reference for Sn, about 0.1 eV per atom too far below white tin, the metal (against the real difference in Mehl et al., arXiv:2010.07168). So a metal's formation energy can be about 0.1 eV too high for each Sn atom, as our fit to measured intermetallics also finds, with a wide scatter. That changes its energy above the hull only where elemental Sn is a competing phase."], "structure": {"cell": {"a": 4.49, "b": 30.028, "c": 4.57}, "sites": [["Ca", "4i", 0, 0.307, 0], ["Pd", "4j", 0, 0.0541, 0.5], ["Sn", "2a", 0, 0, 0], ["Sn", "2c", 0.5, 0, 0.5], ["Sn", "4i", 0, 0.1089, 0], ["Sn", "4j", 0, 0.2189, 0.5], ["Sn", "4j", 0, 0.39, 0.5]], "relaxed_in": "r²SCAN", "starting_structure": "a calculated one from the Alexandria database"}, "values": {"sites": {"Sn1": {"isomer_shift_mm_per_s": 2.15, "quadrupole_splitting_mm_per_s": -0.88, "Vzz_1e21_V_per_m2": 10.6, "asymmetry": 0.13, "Vzz_axis": "along a"}, "Sn2": {"isomer_shift_mm_per_s": 2.13, "quadrupole_splitting_mm_per_s": -1.09, "Vzz_1e21_V_per_m2": 12.7, "asymmetry": 0.45, "Vzz_axis": "along c"}, "Sn3": {"isomer_shift_mm_per_s": 2.43, "quadrupole_splitting_mm_per_s": -0.23, "Vzz_1e21_V_per_m2": 2.61, "asymmetry": 0.63, "Vzz_axis": "along a"}, "Sn4": {"isomer_shift_mm_per_s": 2.24, "quadrupole_splitting_mm_per_s": 1.2, "Vzz_1e21_V_per_m2": -12.9, "asymmetry": 0.89, "Vzz_axis": "along c"}, "Sn5": {"isomer_shift_mm_per_s": 2.4, "quadrupole_splitting_mm_per_s": 0.31, "Vzz_1e21_V_per_m2": -3.33, "asymmetry": 0.88, "Vzz_axis": "along b"}}, "mean_isomer_shift_mm_per_s": 2.3}, "ground_state": {"method": "r²SCAN", "program": "dft", "energy_above_hull_meV_per_atom": 98, "magnetic_order": "none"}, "notes_on_the_results": {"notes": ["At Sn1, a coarser mesh of k-points changes the quadrupole splitting by 0.08 mm/s.", "At Sn3, a coarser mesh of k-points changes the quadrupole splitting by 0.02 mm/s.", "By Löwdin's projections, Sn1's valence shell holds 1.47 s and 2.56 p electrons, of which the p orbital along the axis of Vzz holds 0.78 electrons, and the two across it 0.89 each on average; Sn2's valence shell holds 1.46 s and 2.55 p electrons, of which the p orbital along the axis of Vzz holds 0.77 electrons, and the two across it 0.89 each on average; Sn4's valence shell holds 1.49 s and 2.89 p electrons, of which the p orbital along the axis of Vzz holds 1.13 electrons, and the two across it 0.88 each on average. These counts move charge from anions to cations, so they compare only between sites with like neighbours, and to about 0.03 electron. In our tests such counts followed large changes of a gradient, but not always those of about 10%. In a few test crystals an s electron was worth about +3.6 mm/s of shift, and a p electron −0.4."]}, "run_times": {"this_property": ["r²SCAN single point with electric field gradients, 2 runs (12 atoms): 20 s (432 k-points) and 32 s (630 k-points) on 16 vCPUs (Intel Xeon).", "r²SCAN single point (12 atoms, 432 k-points): 26 s on 16 vCPUs (Intel Xeon).", "Together these used 21 vCPU-minutes."]}}